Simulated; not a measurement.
{"formula": "MnTi3Sb2(PO4)6", "space_group": "P1", "property": "band gap", "method": {"name": "HSE06, without phonons or spin–orbit coupling, but for the values that name the coupling", "program": "dft", "known_error": "In our tests on 44 magnetic insulators of 3d metals, HSE06 missed the measured gap, mostly an edge of absorption, by 0.7 eV on average, and was usually too wide."}, "notes": ["HSE06 can hold up moments and open a false gap in a compound that is really a metal, as many with one d electron or a mixed valence are.", "That is with the moments along c, and is only an estimate, since a magnet's band edges may be other states in the two methods.", "Coordinates of k are in the reciprocal axes of the conventional cell.", "The remaining notes are on the crystal's structure and ground state.", "r²SCAN+U can choose the wrong magnetic order, or give one to a crystal that really has none.", "With a U, an order of the d orbitals can distort a crystal far more than it really does."], "caution": "The crystal's structure or ground state is in some doubt; see the notes after the results.", "values": {"band_gap_eV": 1.44, "gap_type": "direct", "valence_top_at": "zone-boundary point k = (0, 0.5, 0)", "conduction_bottom_at": "zone-boundary point k = (0, 0.5, 0)", "least_direct_gap_eV": 1.44, "band_gap_with_spin_orbit_eV": 1.44, "sizes_of_the_largest_moments_within_atomic_spheres_μB": {"Mn": 4.13, "Ti": 0.72}}, "structure": {"cell": {"a": 8.589, "b": 8.597, "c": 9.058, "alpha": 117.89, "beta": 90.13, "gamma": 119.95}, "sites": [["Mn", "1a", 0, 0, 0], ["Ti", "1a", 0.196, 0.3819, 0.5682], ["Ti", "1a", 0.5019, 0.9908, 0.4859], ["Ti", "1a", 0.6966, 0.386, 0.0773], ["Sb", "1a", 0.372, 0.7246, 0.0867], ["Sb", "1a", 0.8635, 0.7219, 0.5844], ["P", "1a", 0.099, 0.4744, 0.2622], ["P", "1a", 0.2964, 0.1722, 0.7591], ["P", "1a", 0.3807, 0.1632, 0.257], ["P", "1a", 0.5942, 0.8847, 0.7667], ["P", "1a", 0.7933, 0.88, 0.2569], ["P", "1a", 0.8853, 0.4686, 0.7639], ["O", "1a", 0.0719, 0.5045, 0.7446], ["O", "1a", 0.1041, 0.3116, 0.0983], ["O", "1a", 0.1206, 0.9807, 0.7593], ["O", "1a", 0.1629, 0.4937, 0.4301], ["O", "1a", 0.2061, 0.9912, 0.0989], ["O", "1a", 0.2344, 0.2936, 0.7288], ["O", "1a", 0.2566, 0.6975, 0.281], ["O", "1a", 0.3466, 0.0553, 0.5962], ["O", "1a", 0.3531, 0.2816, 0.4288], ["O", "1a", 0.4431, 0.6783, 0.7457], ["O", "1a", 0.4526, 0.0288, 0.2772], ["O", "1a", 0.4546, 0.3089, 0.926], ["O", "1a", 0.5444, 0.3214, 0.2286], ["O", "1a", 0.5465, 0.8835, 0.5996], ["O", "1a", 0.5897, 0.8335, 0.2833], ["O", "1a", 0.6311, 0.0791, 0.9305], ["O", "1a", 0.7214, 0.2565, 0.5979], ["O", "1a", 0.7781, 0.874, 0.0873], ["O", "1a", 0.7853, 0.8986, 0.7643], ["O", "1a", 0.7964, 0.7003, 0.2463], ["O", "1a", 0.8528, 0.4727, 0.9287], ["O", "1a", 0.8697, 0.6435, 0.7623], ["O", "1a", 0.9175, 0.463, 0.2506], ["O", "1a", 0.9435, 0.0918, 0.4175]], "relaxed_in": "r²SCAN+U (U = 1.7 eV on Mn and 1.4 eV on Ti)", "starting_structure": "a calculated one from the Alexandria database"}, "ground_state": {"method": "r²SCAN+U", "program": "dft", "energy_above_hull_meV_per_atom": 75, "band_gap_eV": 0.56, "band_gap_with_spin_orbit_eV": 0.56, "magnetic_order": "ferrimagnetic", "kind_of_order_is_decided_in_this_method": false}, "notes_on_the_results": {"notes": ["Both edges belong to the minority spin.", "The conduction bands are as low at the zone-boundary point k = (0.5, 0, −0.5), to within 0.01 eV.", "Spin–orbit coupling doesn't change the gap in r²SCAN+U on this structure, and so is taken not to change HSE06's.", "The remaining notes are on the crystal's structure and ground state.", "The crystal's relaxation began in space group R3 with 36 atoms in the primitive cell, and didn't keep that symmetry.", "Started from a learned potential's guess instead, DFT relaxes the crystal into another form, with space group P1 and 13.40 Å³ per atom, which is 7 meV per atom lower, and which the energy above the hull doesn't count.", "The magnetic order is undecided, since the lowest states are too close to rank with confidence."]}, "run_times": {"this_property": ["HSE06 single point with band energies (36 atoms, 3×3×3 k-mesh, bands at 7 k-points, spin-polarised): 2.9 min on 32 vCPUs (AMD EPYC)."]}}